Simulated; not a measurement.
{"step": "Mo(NH2)(PF3)2* → Mo(NH2)(PF3)* + PF3*", "face": "β-Mo₂N(001)", "about": "Part of a network of reactions for the thermal atomic layer deposition of Mo2N on itself. In rev-vdW-DF2 it had the lowest surface energy of 12 endings with the film's own formula, of 8 low-index faces that aren't polar, each in its smallest cell. In rev-vdW-DF2's tests of this slab with Cl, CO and an adatom, a finer k-mesh than the energies' moved an energy of adsorption by up to 0.03 eV (1.3%), a wider cell (where the site was the same) by 0.01 eV (0.4%), and more held layers by 0.01 eV (0.6%), where the percentages are of those energies' mean size. In rev-vdW-DF2 3.5% of the bulk crystal's phonon modes are imaginary, down to 125i cm⁻¹, so it may distort, though this slab didn't. By that functional's static energies this ending would take up more N wherever the film is stable, so a lone fragment here binds to a face that would probably be partly covered. Vibrations are taken on a rigid slab, so by the reduced mass the stretch of a bond to one of its N, other than H's, can be a quarter or more too low. The film is taken to be this form of the crystal, though it may grow in another, or be amorphous.", "method": "Plane-wave PAW DFT in our DFT code. rev-vdW-DF2 made the structures and vibrations, from starts that learned potentials proposed, and r²SCAN+rVV10, optB88-vdW and RPBE are single points on those structures. optB88-vdW is close kin to rev-vdW-DF2, so their agreement shows little, and RPBE has no dispersion, so it binds large fragments too weakly. A star marks what is adsorbed. Each fragment is alone in its cell on a clean face, where a film that grows is crowded and rough. Energies are electronic, with no zero-point energy unless they say so. The slab is Mo108N54, with its lowest 108 atoms held, in a cell of 1.62 nm² by 27.5 Å, with a dipole correction. Its k-mesh is 2×2 shifted for structures and 2×2 shifted for energies, which are extrapolated from a Gaussian smearing of 0.2 eV. Each energy had a search for lower electronic states. rev-vdW-DF2's also tested for a magnet, and the other methods have spin only where it found one. Wavenumbers are with the slab held still, so by the reduced mass the stretch of a bond to one of its atoms is too low, by up to about half where that atom is much the lighter. Reactants and products are each at their lowest found, and apart, from runs that aren't among those timed here. Atoms count as bonded within 1.22 times the sum of their covalent radii plus 0.1 Å, and hollows of different stacking aren't told apart.", "search": "The learned potential PET-MAD began 36 scans and 80 guesses with the bonds half made, and refined the lowest, which it also tried at 24 other places. Another learned potential climbed from 32 copies of the lowest tops. DFT tried 4 of the lowest paths, and a lower one may exist. Moves between sites and conformers are taken to be faster than the step. One calculator jumped between all these structures, which is the likely cause of any warning on its trajectory's energy.", "known_errors": ["Against 15 barriers of small molecules on Ru, Rh, Ir and NiAl, derived from measurements (three are those of functionals that match molecular beams, one of them RPBE), the mean absolute error was 0.41 eV (46% of the mean size) in rev-vdW-DF2, 0.50 (55%) in r²SCAN+rVV10, 0.35 (39%) in optB88-vdW and 0.16 (18%) in RPBE. On average rev-vdW-DF2 put the 7 from the gas 0.56 eV (77%) too low, the 5 splittings on the surface 0.29 eV (31%) too low and the 3 recombinations 0.28 eV (22%) too high. In rev-vdW-DF2, 29 differences between them of over 0.2 eV (0.87 on average) were 58% off, and 86% had the right sign. So rev-vdW-DF2 missed our pass mark (0.2 eV and 25%, with differences under 50% off and 85% right in sign). RPBE met it. Trends between faces are barely tested. No measured case had a halogen, a precursor or a large ligand, or was on Mo or a silicide.", "In all 26 whole reactions that were checked against tabulated enthalpies (of metal halides, carbonyls and RuO₄), all four methods put the way from the gaseous precursor to the film too far uphill, by a mean 1.6 to 1.9 eV a molecule (47% to 57% of the mean size). Their spread doesn't show this error, and how it's shared among the steps is unknown.", "A random 162 steps were searched again on PET-MAD alone, about three times as hard and from another seed. In rev-vdW-DF2 its top was over 0.1 eV lower (about 14% of a typical barrier) in 24, and that much higher in 11. Only 10 of the lower ones were converged saddles that lead to the products, and those were at most 0.5 eV lower.", "As a test of the program alone, VASP made r²SCAN+rVV10 single points on the same structures for 1099 steps of smaller fragments without spin. Its barriers differed from our DFT code's by a mean 0.004 eV (0.6% of their mean size), and by at most 0.03."], "outcome": "On the lowest proposed path DFT couldn't converge this step's saddle, so the barrier is only an estimate, which may be too high or too low. The top is no stationary point: DFT relaxed it with its reacting coordinates held where PET-MAD's path was highest, and with springs on any other bond within the adsorbate that was about to part. ", "reaction_energy_eV": {"rev-vdW-DF2": 0.03, "r²SCAN+rVV10": 0.16, "optB88-vdW": 0.15, "RPBE": -0.12, "range": "0.28 eV, 243% of their mean size (0.13 eV without RPBE)", "signs": "differ, but only by RPBE's"}, "in_rev-vdW-DF2": {"apart": {"Mo(NH2)(PF3)2*": "Mo to 3 Mo and 1 N; F to 1 Mo (×3); N to 1 Mo", "Mo(NH2)(PF3)*": "Mo to 4 Mo; P to 1 Mo; N to 1 Mo", "PF3*": "F to 1 Mo; P to 2 Mo"}, "at_the_top": {"bonds_to_the_slab_Å": {"Mo1–Mo(s)": [2.58, 2.62, 2.82, 2.94], "P3–Mo(s)": [2.26, 3.13], "F4–Mo(s)": [2.4], "P7–Mo(s)": [2.82], "N10–Mo(s)": [2.12]}, "own_bonds_Å": {"F2–P3": 1.6, "P3–F4": 1.69, "P3–F5": 1.62, "Mo1–P7": 2.31, "F6–P7": 1.62, "P7–F8": 1.62, "P7–F9": 1.61, "Mo1–N10": 2.14}, "bader_charge_e": -0.98, "bader_charges_e": {"Mo1": 0.53, "F2": -0.81, "P3": 1.88, "F4": -0.8, "F5": -0.8, "F6": -0.79, "P7": 1.92, "F8": -0.82, "F9": -0.81, "N10": -1.2}, "work_function_eV": {"clean": 4.16, "with_it": 4.54}, "d_band_centre_of_the_bonded_atoms_when_clean_eV": -0.32, "largest_move_of_a_slab_atom_Å": 0.25, "structure_Å": "Mo1 0.00 0.00 1.61; F2 -4.16 0.67 2.71; P3 -3.19 -0.35 1.94; F4 -4.23 -1.68 2.09; F5 -2.41 -0.80 3.30; F6 0.13 1.93 4.21; P7 0.03 2.08 2.61; F8 1.20 3.21 2.54; F9 -1.20 3.12 2.69; N10 0.03 -2.12 1.92; H11 -0.75 -2.46 2.48; H12 0.91 -2.46 2.33; Mo(s) -2.25 -0.13 -0.09; Mo(s) 1.92 -0.11 -0.17; Mo(s) -0.05 -2.32 -0.20; Mo(s) -0.11 1.84 -0.20; Mo(s) -4.38 -2.25 -0.24"}}, "notes": ["Whatever has over nine atoms other than H is in a wider cell than the rest. Each energy is taken against its own cell's clean slab."], "run_times": ["a search for a fragment's poses with the learned potential PET-MAD (174 atoms): 2,831 s on 16 vCPUs (Intel Xeon).", "a search for a step's saddles with the learned potential PET-MAD (174 atoms): 11,198 s on 16 vCPUs (Intel Xeon).", "rev-vdW-DF2 search for a saddle and its ends in our DFT code, with the learned potential PET-MAD choosing the steps, 2 runs (174 atoms): 962 to 9,734 s each on 16 vCPUs (AMD EPYC).", "rev-vdW-DF2 relaxation of a slab in our DFT code (162 atoms): 446 s on 16 vCPUs (Intel Xeon).", "rev-vdW-DF2 single point on a slab in our DFT code, with a search for lower electronic states, 3 runs (162 to 174 atoms): 73 to 807 s each on 16 vCPUs (AMD EPYC, Intel Xeon).", "r²SCAN+rVV10 single point on a slab in our DFT code, with a search for lower electronic states, 2 runs (162 to 174 atoms): 229 to 791 s each on 16 vCPUs (AMD EPYC, Intel Xeon).", "optB88-vdW single point on a slab in our DFT code, with a search for lower electronic states, 2 runs (162 to 174 atoms): 88 to 189 s each on 16 vCPUs (Intel Xeon).", "RPBE single point on a slab in our DFT code, with a search for lower electronic states, 2 runs (162 to 174 atoms): 68 to 147 s each on 16 vCPUs (AMD EPYC, Intel Xeon).", "searches for saddles and their ends with a learned potential, and not DFT (174 atoms): 35 s on one shared H100.", "rev-vdW-DF2 force constants of an adsorbate by finite differences in our DFT code, 2 runs (174 atoms): 2,245 to 3,430 s each on 16 vCPUs (Intel Xeon)."]}